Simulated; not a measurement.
{"formula": "NaTl(SO4)2", "space_group": "C2/m", "property": "orbital make-up of the electronic states", "method": {"name": "r²SCAN, with Löwdin's projections of the states", "program": "our DFT code", "known_error": "In our tests on 61 crystals, our DFT code and VASP agreed within 0.05 eV on a centre and 1 point on a share nine times in ten, but another choice of orbitals often changes a share by 10 to 60% of itself, and typically moves a centre by 0.1 eV, or by 0.3 for an early metal's d and 0.7 for a metal's p."}, "notes": ["Our DFT code projects the states on free atoms' orbitals, made orthogonal by Löwdin's method, and our own script averages over energy, so counts and shares are approximate.", "A shell's centre is the mean energy of the middle 80% of its filled states, over all its element's atoms, and its marks are the means around their 10% and 90% points. Its count includes its share of the bonds, so a formally empty shell has one too.", "What a shell has below the lowest energy that is counted, as in the 2s bands of N, O and F, is left out, so its count can be short.", "Energies are from the valence-band top, and states are counted down to −12 eV, or −17 for Tl 6s. A shell may have gaps between its marks, so its centre is a mean and needn't be a level. Weight in a distant band can pull a mark far out, and the centre too.", "The shares of the highest filled and the lowest empty state are means over any states that are degenerate with them. Those within 0.3 eV can differ, since a flatter band nearby can outweigh that state.", "The rest of the states lies in shells that aren't named, such as most elements' outer s, or in no orbital, as between the atoms. Most metals' empty p shells aren't projected on, so their neighbours' counts and shares take in part of that weight.", "These states are calculated without spin–orbit coupling, which would split Tl 6p.", "The remaining notes are on the crystal's structure and ground state.", "The gap in r²SCAN is typically 20 to 30% too narrow, by our tests."], "structure": {"cell": {"a": 8.247, "b": 5.374, "c": 7.325, "beta": 89.16}, "sites": [["Na", "2a", 0, 0, 0], ["Tl", "2c", 0, 0, 0.5], ["S", "4i", 0.3601, 0, 0.2688], ["O", "4i", 0.2618, 0, 0.1084], ["O", "4i", 0.2673, 0, 0.4449], ["O", "8j", 0.0323, 0.2741, 0.7312]], "relaxed_in": "r²SCAN", "starting_structure": "a calculated one, made by putting other elements into a structure from the Materials Project or the Crystallography Open Database and relaxing it with the learned potential PET-OMat"}, "values": {"filled_shells": {"Tl 6s": {"electrons_per_atom": 0.7, "centre_eV": -6.55, "lower_mark_eV": -9.7, "upper_mark_eV": -2.4}, "Tl 6p": {"electrons_per_atom": 0.7, "centre_eV": -5.53, "lower_mark_eV": -9.1, "upper_mark_eV": -2.4}, "S 3p": {"electrons_per_atom": 1.2, "centre_eV": -6.02, "lower_mark_eV": -7.8, "upper_mark_eV": -3.7}, "O 2p": {"electrons_per_atom": 4.9, "centre_eV": -2.87, "lower_mark_eV": -7.1, "upper_mark_eV": -0.4}}, "shares_within_0.3_eV_of_the_valence_band_top_percent": {"O 2p": 98, "the rest": 2}, "shares_within_0.3_eV_of_the_conduction_band_bottom_percent": {"Tl 6s": 54, "O 2p": 28, "S 3p": 4, "the rest": 14}, "shares_of_the_highest_filled_state_percent": {"O 2p": 98, "the rest": 2}, "shares_of_the_lowest_empty_state_percent": {"Tl 6s": 46, "O 2p": 29, "S 3p": 2, "the rest": 23}}, "ground_state": {"method": "r²SCAN", "program": "our DFT code", "energy_above_hull_meV_per_atom": 0, "magnetic_order": "none"}, "run_times": {"this_property": ["Our DFT code, r²SCAN single point with density of states (12 atoms, 144 k-points, 1,152-point k-mesh for the density of states): 15 s on 16 vCPUs (Intel Xeon)."]}}